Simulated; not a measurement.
{"formula": "MgZn2O3", "space_group": "Imm2", "property": "large polarons", "method": {"name": "r²SCAN, by Fröhlich's model and Feynman's solution of it, from the band masses, the Born charges and the vibrations at Γ", "program": "dft", "known_error": "In our tests on six simple semiconductors and halides, the electrons' coupling lay within 20% of the value that follows from measurements in five (listed by Devreese, arXiv:cond-mat/0004497) and was half of it in CuCl (whose measured phonon we took from memory), and holes, edges of d or f bands and compounds of Pb, Bi or Po weren't tested."}, "notes": ["Masses are in electron masses, at the polar phonons' energy from each band edge, and α is the Fröhlich coupling. The model leaves out short-range forces, which can trap a carrier whatever its α.", "The remaining notes are on the crystal's structure and ground state.", "The gap of an oxide of Zn, Cd, In or tetravalent Sn in r²SCAN is often half the real one."], "structure": {"cell": {"a": 3.231, "b": 9.662, "c": 4.536}, "sites": [["Mg", "2a", 0, 0, 0], ["Zn", "4d", 0, 0.3333, 0.9961], ["O", "2b", 0, 0.5, 0.7443], ["O", "4d", 0, 0.1656, 0.7481]], "relaxed_in": "r²SCAN", "starting_structure": "a calculated one from the Alexandria database"}, "values": {"electron_frohlich_coupling": 0.988, "electron_polaron_binding_meV": 74, "electron_polaron_mass_m_e": 0.33, "hole_frohlich_coupling": 2.66, "hole_polaron_binding_meV": 205, "hole_polaron_mass_m_e": 3.7, "mean_longitudinal_polar_phonon_meV": 74}, "ground_state": {"method": "r²SCAN", "program": "dft", "energy_above_hull_meV_per_atom": 47, "magnetic_order": "none"}, "notes_on_the_results": {"notes": ["ε∞ is 3.70 and ε₀ is 7.60, and 1/ε∞ − 1/ε₀, as a mean over directions, is 0.139. The longitudinal polar modes that screen most lie between 63 and 79 meV.", "Electrons, at Γ: the conductivity mass is 0.28, and α uses ⟨√m⟩² = 0.27. Summed over the polar modes, α is 0.99, and with a mean phonon of 74 meV the length √(ħ/2mω) is 13.7 Å. The polaron is bound by 74.0 meV, and its mass is 0.33.", "Holes, at Γ: the conductivity mass is 1.7, and α uses ⟨√m⟩² = 2.0. Summed over the polar modes, α is 2.66, and with a mean phonon of 74 meV the length √(ħ/2mω) is 5.1 Å. The polaron is bound by 205 meV, and its mass is 3.7. With the band's anisotropy, the coupling adds to the polaron's mass, to first order, as α = 3.82 would in a round band. By direction and band, the masses run from about 0.39 to 12 or more, so one mass stands for them only roughly. So heavy a carrier, with so short a length, may really be a small polaron, which this model doesn't describe. The band is no ellipsoid, and by a rough estimate its warping could change the polaron's mass by a tenth to a fifth.", "Each band within 0.12 eV of an edge is calculated out to 0.4 Å⁻¹ from it, and interpolated smoothly between the calculated directions. The conductivity mass is from the carriers' mean squared speed in those bands, by Boltzmann's weights. Their kT is set to two fifths of the phonons' energy, so that a parabolic band's current would be carried at that energy.", "For the coupling and the range of masses, a band is taken as a parabola in each direction, which understates α and the polaron's mass where it flattens further out. Where it doesn't reach the phonons' energy, the parabola is fitted where it comes nearest to that, and is rough. In the coupling, a split-off band counts by its Boltzmann factor at 300 K, or is left out if it's over 0.04 eV away and flat in some direction. A polaron's mass is the conductivity mass times the factor that Feynman's whole solution gives for the ellipsoid that best fits its band."]}, "run_times": {"this_property": ["r²SCAN DFPT Γ-point phonons, permittivity and Born charges with their ground state (6 atoms, 192 k-points, further k-points of its own for the field's response): 48 s on 4 vCPUs (Intel Xeon 6975P-C).", "r²SCAN single point with band energies, 2 runs (6 atoms, 128 k-points): 9 s (bands at 56 k-points) and 9 s (bands at 169 k-points) on 4 vCPUs.", "Together these used 4.4 vCPU-minutes."]}}